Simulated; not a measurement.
{"property": "core-level binding energies and their shifts (XPS)", "surface": "dried amorphous SiO₂, with strained, exposed Si and 1.4 free OH per nm²", "species": "butanal (butanal), after a reaction on the surface. Its O is bonded to 1 Si of the surface; 1 of its C is bonded to 1 O of the surface. It has gone into one of the slab's bonds. Within the slab 1 Si–O bond opened.", "structure_from": "r²SCAN+rVV10 in our DFT code relaxed it, after a search with a learned potential. That search was for the whole adsorbate and met this product on the way, so other products may lie lower, and the barrier to it wasn't calculated.", "series": ["Core levels of the products of the adsorption of aldehydes and ketones on dried amorphous SiO₂, with strained, exposed Si and 1.4 free OH per nm², changing the groups on the carbonyl", "Core levels of the products of the adsorption of butanal on amorphous SiO₂, changing how the surface is ended"], "slab": "The slab was cut from a glass that the learned potential PET-MAD-S 1.6 quenched from the melt, and that r²SCAN+rVV10 relaxed to zero stress. Its lower part is held, and the cut bonds there are capped with H or OH. That potential chose which silanols to condense, and annealed the top, and r²SCAN+rVV10 then chose among several forms. Here its cell has 59 O, 29 Si, 16 H and 4 C in all, on 1.45 nm², which makes 0.69 of the added species per nm². This is one patch of 1.5 nm² of one glass, whose sites differ from each other and from other patches'. It has strained small rings, and hollows about 5 Å deep. Its two silanols are a vicinal pair, with no hydrogen bond. One top Si is strongly flattened, and may be unusually reactive. The clean face is metastable, as a rearranged form of a slab of 95 atoms lies about 2.4 eV lower in r²SCAN+rVV10.", "definition": "A binding energy is the energy that takes one electron out of that atom's core shell, with the other electrons relaxed and the nuclei held, as in the main line of an X-ray photoelectron spectrum (XPS). It counts from the clean face's vacuum level, with the substrate's own lines held where they are on the clean face, as spectra are aligned in practice. A measured spectrum counts from the sample's Fermi level, and so lies several eV lower, so it's the distances between the lines here, the substrate's included, that compare with one. A shift is this line less the other, so that a positive one is a higher binding energy. Its initial-state part is the change in the depth of the shell's Kohn–Sham level without a hole, and its final-state part is the rest, which is negative where the hole is better screened. Satellites, multiplets and vibrations are left out.", "method": "Plane-wave PAW DFT in VASP 6.6.1, in r²SCAN, HSE06 and PBEsol, all on that one structure, with a cutoff of 450 eV, real-space projectors, Gaussian smearing of 0.05 eV, the Γ point, and the Coulomb kernel cut off across the vacuum. The PAW files are O, Si_GW, H and C. Each energy is the difference of two self-consistent total energies, with and without the hole (ΔSCF). The hole is spherical and has no spin, and the rest of the core is frozen. The runs have no spin. The electron leaves the slab. Our own classical correction turns the thin slab, with a hole in every cell, into a thick solid with one hole. It treats the hole as a charge in a layered dielectric (after Komsa and Pasquarello, Phys. Rev. Lett. 110, 095505, 2013), whose permittivity is the slab's own answer to a field in r²SCAN. With a hole the bands' fillings are held, with few or no empty bands, so VASP's warnings of too few bands and of their order are expected. The energy is minimised until a step gains under 3 meV, or for at most 16 steps (twice, if those still gain over 30), in PBEsol from the ground state's orbitals, and then in each other functional from the last one's. That aims at the state which grows out of the ground state, though where the hole pulls an empty level down, electrons can drift into it. Charges are Bader's, from critic2, and count the hole's own. They're only a rough guide to a shift, since a hole makes its atom's basin swell, and the border between two atoms of one element moves easily. So a species' gain of Bader electrons overstates what the hole draws from the slab, most of all where its atom is bonded to the surface. A bond here is a distance within about 0.4 Å of the sum of two covalent radii.", "scale": "The calculation gives only differences, so each functional is made to match one measured line of each element, which no shift depends on: O 1s at 539.9 eV in H2O gas (as given by Ozaki et al., 2016); C 1s at 290.84 eV in CH4 gas (as given by Wang and Chong, 2025); Si 2p3/2 at 107.1 eV in SiH4 gas (our estimate from the 107.3 eV that Ozaki et al., 2016 give for Si 2p, which we take for the doublet's centre).", "known_errors": "Our lab check was on OH, water and small molecules on oxides, half of them on TiO₂. r²SCAN missed 14 measured shifts between two lines of one element in one sample by 0.30 eV on average, or 11% of their mean size (HSE06 by 0.31 eV and PBEsol by 0.29 eV), and by 1.1 at most, and had the right sign in 14 of the 14 of 0.2 eV or more. It missed 4 distances between lines of unlike elements by 0.34 eV on average, or 0.16% (HSE06 by 0.26 eV and PBEsol by 0.53 eV), and by 0.5 at most. That met our own marks. It had no case like this one, with such a species on this sort of substrate, so these values' errors may be larger. On the molecules by which we chose the PAW files, r²SCAN's shifts differed on average from those of all-electron PySCF, whose whole core relaxes, by 0.03 eV for O (2%; 8 molecules; 0.05 eV in the final-state part alone), 0.05 eV for C (1%; 10 molecules; 0.03 eV in the final-state part alone) and 0.18 eV for Si (7%; 6 molecules; 0.11 eV in the final-state part alone). In tests on a few insulators and semiconductors, a line moved by 0.03 eV on average and 0.16 at most with the holes twice as far apart, at the same coverage (21 holes, in PBEsol); by 0.03 eV on average and 0.10 at most with a thicker slab (9 holes, in PBEsol); by 0.01 eV on average and 0.08 at most with a finer k-mesh (15 holes, in PBEsol); by 0.03 eV on average and 0.13 at most with a cutoff of 600 eV and exact projectors (9 holes, in r²SCAN). Between our thin slabs of one compound, the distance of the substrate's own lines from each other varies by up to about 0.4 eV (0.7 in SrTiO₃). No shift of a surface species from a free molecule was checked against measurements, and such a one also has the error of the face's vacuum level. The lines are for this coverage, and include the field of the species in the other cells. In three PBEsol tests outside metals, a quarter of the coverage moved a line by 0.14 to 0.37 eV, or 14 to 27% of the species' change to the vacuum level. A line also depends on its structure: bonds 0.02 Å shorter moved one molecule's Hf 4f by 0.22 eV.", "substrate": {"about": "Its own lines are of a hole on one atom near the clean slab's middle, which is only 5 Å under its outermost atoms, moved by their initial-state shifts to the mean of that element's atoms there.", "binding_energy_eV": {"Si 2p3/2": {"r²SCAN": 108.81, "HSE06": 108.85, "PBEsol": 108.57}, "O 1s": {"r²SCAN": 538.17, "HSE06": 538.16, "PBEsol": 538.18}}, "standard_deviation_of_those_atoms'_levels_in_r²SCAN_eV": {"Si": 0.18, "O": 0.16}, "electronic_permittivity_in_the_slab's_middle_in_r²SCAN": 2.3, "change_of_the_vacuum_level_from_the_clean_face's_in_r²SCAN_eV": -0.27}, "lines": [{"line": "O 1s", "atom": "O1", "which_is": "O in C4H8O, bonded to C, and to Si of the surface", "atoms_like_it_with_itself": 1, "bond_lengths_ang": {"C": [1.43], "surface Si": [1.63]}, "height_over_the_clean_face's_outermost_heavy_atom_ang": -1.7, "binding_energy_eV": {"r²SCAN": 538.05, "HSE06": 538.05, "PBEsol": 538.09}, "shifts": [{"from": "the substrate's own line", "eV": {"r²SCAN": -0.12, "HSE06": -0.11, "PBEsol": -0.08}, "initial-state_part_in_r²SCAN_eV": 0.14, "final-state_part_in_r²SCAN_eV": -0.26}, {"from": "free butanal's O bonded to C", "eV": {"r²SCAN": -0.15, "HSE06": -0.15, "PBEsol": -0.2}, "initial-state_part_in_r²SCAN_eV": 1.03, "final-state_part_in_r²SCAN_eV": -1.18}], "in_r²SCAN": {"bader_charge_without_and_with_the_hole_e": [-1.4, -0.79], "species'_gain_of_bader_electrons_with_the_hole": 0.25, "correction_for_the_hole's_images_already_included_eV": 2.2}}, {"line": "C 1s", "atom": "C2", "which_is": "C in C4H8O, bonded to H, O and C, and to O of the surface", "atoms_like_it_with_itself": 1, "bond_lengths_ang": {"H": [1.1], "O": [1.43], "C": [1.51], "surface O": [1.41]}, "height_over_the_clean_face's_outermost_heavy_atom_ang": -0.5, "binding_energy_eV": {"r²SCAN": 293.91, "HSE06": 294.02, "PBEsol": 293.83}, "shifts": [{"from": "free butanal's C bonded to H, O and C", "eV": {"r²SCAN": 0.26, "HSE06": 0.24, "PBEsol": 0.24}, "initial-state_part_in_r²SCAN_eV": 1.54, "final-state_part_in_r²SCAN_eV": -1.28}], "in_r²SCAN": {"bader_charge_without_and_with_the_hole_e": [1.03, -0.02], "species'_gain_of_bader_electrons_with_the_hole": 0.62, "correction_for_the_hole's_images_already_included_eV": 2.27}}, {"line": "C 1s", "atom": "C3", "which_is": "C in C4H8O, bonded to 2 H and 2 C", "atoms_like_it_with_itself": 2, "bond_lengths_ang": {"H": [1.09, 1.09], "C": [1.52, 1.52]}, "height_over_the_clean_face's_outermost_heavy_atom_ang": 0.9, "binding_energy_eV": {"r²SCAN": 290.3, "HSE06": 290.33, "PBEsol": 290.32}, "shifts": [{"from": "free butanal's C bonded to 2 H and 2 C (the one at 290.87 eV in r²SCAN, 1.52 and 1.52 Å from its heavy neighbours)", "eV": {"PBEsol": -0.62}, "initial-state_part_in_r²SCAN_eV": 0.28, "final-state_part_in_r²SCAN_eV": -0.85}], "in_r²SCAN": {"bader_charge_without_and_with_the_hole_e": [0.03, -1.06], "species'_gain_of_bader_electrons_with_the_hole": 0.09, "range_of_the_like_atoms'_initial-state_shifts_from_this_one_eV": [0.0, 0.11], "correction_for_the_hole's_images_already_included_eV": 2.42}}, {"line": "C 1s", "atom": "C4", "which_is": "C in C4H8O, bonded to 3 H and C", "atoms_like_it_with_itself": 1, "bond_lengths_ang": {"H": [1.09, 1.09, 1.09], "C": [1.52]}, "height_over_the_clean_face's_outermost_heavy_atom_ang": 2.0, "binding_energy_eV": {"r²SCAN": 290.26, "HSE06": 290.27, "PBEsol": 290.24}, "shifts": [{"from": "free butanal's C bonded to 3 H and C", "eV": {"r²SCAN": -0.53, "HSE06": -0.52}, "initial-state_part_in_r²SCAN_eV": 0.18, "final-state_part_in_r²SCAN_eV": -0.71}], "in_r²SCAN": {"bader_charge_without_and_with_the_hole_e": [0.04, -1.1], "species'_gain_of_bader_electrons_with_the_hole": 0.07, "correction_for_the_hole's_images_already_included_eV": 2.53}}, {"line": "Si 2p3/2", "atom": "Si5", "which_is": "surface Si bonded to 3 O, and to O of the species", "atoms_like_it_with_itself": 1, "bond_lengths_ang": {"O": [1.62, 1.62, 1.63], "species O": [1.63]}, "height_over_the_clean_face's_outermost_heavy_atom_ang": -3.0, "binding_energy_eV": {"r²SCAN": 108.75, "HSE06": 108.8, "PBEsol": 108.52}, "shifts": [{"from": "the substrate's own line", "eV": {"r²SCAN": -0.06, "HSE06": -0.05, "PBEsol": -0.05}, "initial-state_part_in_r²SCAN_eV": -0.06, "final-state_part_in_r²SCAN_eV": 0.0}], "in_r²SCAN": {"bader_charge_without_and_with_the_hole_e": [3.23, 3.48], "correction_for_the_hole's_images_already_included_eV": 2.11}}, {"line": "O 1s", "atom": "O6", "which_is": "surface O bonded to Si, and to C of the species", "atoms_like_it_with_itself": 1, "bond_lengths_ang": {"Si": [1.61], "species C": [1.41]}, "height_over_the_clean_face's_outermost_heavy_atom_ang": -0.2, "binding_energy_eV": {"r²SCAN": 538.12, "HSE06": 538.13, "PBEsol": 538.19}, "shifts": [{"from": "the substrate's own line", "eV": {"r²SCAN": -0.04, "HSE06": -0.03, "PBEsol": 0.02}, "initial-state_part_in_r²SCAN_eV": -0.06, "final-state_part_in_r²SCAN_eV": 0.02}], "in_r²SCAN": {"bader_charge_without_and_with_the_hole_e": [-1.39, -0.78], "correction_for_the_hole's_images_already_included_eV": 2.27}}], "agreement_of_the_functionals": {"shifts_whose_sign_they_agree_on": 4, "shifts_whose_sign_they_disagree_on": 0, "other_shifts_within_0.1_eV_of_zero_in_one_or_more": 3, "their_mean_span": "0.04 eV, or 16% of the shifts' mean size"}, "clean_face's_top_atoms'_binding_energies_in_r²SCAN_eV": ["O bonded to H and Si, 0.3 Å deep: 538.64", "Si bonded to 4 O, 1.1 Å deep: 109.34", "O bonded to 2 Si, 1.6 Å deep: 537.91"], "structure": {"about": "In Å, with z along the outward normal. The atoms with lines are numbered, and the rest of the species and the slab's nearest atoms follow.", "cell_ang": [[12.048, 0.0, 0.0], [-0.184, 12.041, 0.0], [0.0, 0.0, 23.0]], "atoms": ["O1 0.00 0.00 0.00", "C2 0.29 0.71 1.21", "C3 -0.70 -1.17 2.60", "C4 -0.46 -2.14 3.74", "Si5 0.91 -0.19 -1.34", "O6 -0.81 1.54 1.53", "C 0.48 -0.22 2.38", "H -1.30 -2.82 3.87", "H -0.31 -1.61 4.68", "H 0.44 -2.74 3.56", "H -0.87 -1.71 1.67", "H -1.60 -0.57 2.79", "H 1.40 -0.79 2.25", "H 0.62 0.41 3.26", "H 1.17 1.34 1.04", "Si -1.76 2.24 0.43", "O -0.04 -0.59 -2.58", "O 1.71 1.18 -1.69", "O 2.01 -1.37 -1.12", "O 1.42 -2.79 1.00", "H -3.00 -2.73 1.42", "O -0.75 2.69 -0.77", "O -3.12 1.30 0.31", "O -2.34 3.67 0.93", "O -0.95 -4.46 0.88", "Si 2.70 -2.19 0.11", "O 3.85 -1.14 0.69", "Si 3.22 1.66 -2.01", "Si -1.55 -1.07 -2.93", "Si 0.67 -4.25 0.72", "O -3.39 -3.61 1.33", "O 1.38 -5.25 1.77", "O -2.59 -0.14 -2.09", "O 4.19 0.99 -0.91", "O -0.53 2.41 -3.31"]}, "run_times": ["the ground state of a slab in VASP, in PBEsol and then r²SCAN and then HSE06, with its answer to a field (108 atoms): 1,134 s on 16 vCPUs (Intel Xeon).", "a core hole of a slab in VASP, in PBEsol and then r²SCAN and then HSE06, 6 runs (108 atoms): 453 to 685 s each on 16 vCPUs (AMD EPYC, Intel Xeon)."]}